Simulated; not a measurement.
{"formula": "Ba2Ag4InGe3", "space_group": "P-4m2", "property": "electric field gradients and quadrupole couplings", "method": {"name": "r²SCAN", "program": "dft", "known_error": "In our tests on 74 crystals, 83 quadrupole couplings of various elements lay typically 10% from the measured ones, and within 25% four times in five, though small ones can be far off."}, "notes": ["The gradients are for atoms at rest. Vzz is the tensor's principal value of largest size. A coupling is the size of eQVzz/h, for the isotope's tabulated quadrupole moment Q (Stone, IAEA, INDC(NDS)-0833, 2021). A site's number counts its element's sites in the structure's order.", "Spin–orbit coupling is left out, which can move the gradients at and beside In. In our tests it moved some heavy elements' by next to nothing, and Bi's in Bi₂Se₃ by over half."], "caution": "Some of these results are doubtful; see the notes after them.", "structure": {"cell": {"a": 4.604, "c": 11.288}, "sites": [["Ba", "2g", 0, 0.5, 0.239], ["Ag", "1a", 0, 0, 0], ["Ag", "1b", 0.5, 0.5, 0], ["Ag", "2g", 0, 0.5, 0.6403], ["In", "1c", 0.5, 0.5, 0.5], ["Ge", "1d", 0, 0, 0.5], ["Ge", "2g", 0, 0.5, 0.8753]], "relaxed_in": "r²SCAN", "starting_structure": "a calculated one from the Alexandria database"}, "values": {"sites": {"Ba": {"Vzz_1e21_V_per_m2": 3.54, "asymmetry": 0.63, "isotope": "137Ba", "quadrupole_coupling_size_MHz": 20.2, "highest_NQR_line_MHz": 10.8}, "Ag1": {"Vzz_1e21_V_per_m2": 1.09, "asymmetry": 0.0}, "Ag2": {"Vzz_1e21_V_per_m2": 1.35, "asymmetry": 0.0}, "Ag3": {"Vzz_1e21_V_per_m2": -3.14, "asymmetry": 0.96}, "In": {"Vzz_1e21_V_per_m2": -8.84, "asymmetry": 0.0, "Vzz_axis": "along c", "isotope": "115In", "quadrupole_coupling_size_MHz": 165, "highest_NQR_line_MHz": 27.5}, "Ge1": {"Vzz_1e21_V_per_m2": -7.6, "asymmetry": 0.0, "isotope": "73Ge", "quadrupole_coupling_size_MHz": 36.0, "highest_NQR_line_MHz": 6.01}, "Ge2": {"Vzz_1e21_V_per_m2": 3.31, "asymmetry": 0.47, "isotope": "73Ge", "quadrupole_coupling_size_MHz": 15.7, "highest_NQR_line_MHz": 2.57}}}, "ground_state": {"method": "r²SCAN", "program": "dft", "energy_above_hull_meV_per_atom": 86, "magnetic_order": "none"}, "notes_on_the_results": {"notes": ["By Löwdin's projections, In's p orbital along the axis of Vzz holds 0.84 electrons, and the two across it 0.64 each on average. These counts move charge from anions to cations, so they compare only between sites with like neighbours, and to about 0.03 electron. In our tests an imbalance of under 0.2 electron followed the gradient poorly.", "At Ba, Ag1, Ag2, Ag3, Ge1 and Ge2, a coarser mesh of k-points may change the gradient by up to a quarter, or by 0.04 × 10²¹ V/m² where it is small.", "Where the asymmetry is near 1, Vzz's sign and axis say little."]}, "run_times": {"this_property": ["r²SCAN single point with electric field gradients (10 atoms, 1,620 k-points): 33 s on 16 vCPUs (AMD EPYC).", "r²SCAN single point with electric field gradients (10 atoms, 768 k-points): 59 s on 4 vCPUs (AMD EPYC).", "r²SCAN single point (10 atoms, 384 k-points): 51 s on 4 vCPUs (AMD EPYC).", "Together these used 16 vCPU-minutes."]}}